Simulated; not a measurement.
{"formula": "ScMgCuGa", "space_group": "F-43m", "property": "orbital make-up of the electronic states", "method": {"name": "r²SCAN, with Löwdin's projections of the states", "program": "our DFT code", "known_error": "In our tests on 61 crystals, our DFT code and VASP agreed within 0.05 eV on a centre and 1 point on a share nine times in ten, but another choice of orbitals often changes a share by 10 to 60% of itself, and typically moves a centre by 0.1 eV, or by 0.3 for an early metal's d and 0.7 for a metal's p."}, "notes": ["Our DFT code projects the states on free atoms' orbitals, made orthogonal by Löwdin's method, and our own script averages over energy, so counts and shares are approximate.", "A shell's centre is the mean energy of the middle 80% of its filled states, over all its element's atoms, and its marks are the means around their 10% and 90% points. Its count includes its share of the bonds, so a formally empty shell has one too.", "Energies are from the Fermi level, and states are counted down to −12 eV, or −17 for Sc 3d, Ga 4s and Ga 4p. A shell may have gaps between its marks, so its centre is a mean and needn't be a level. Weight in a distant band can pull a mark far out, and the centre too.", "Densities of states are of both spins, and are converged to about 5%, except beside narrow peaks and in dips. Those at the Fermi level are averaged over about 0.1 eV, so beside a steep edge they take in its tail.", "The rest of the states lies in shells that aren't named, such as most elements' outer s, or in no orbital, as between the atoms. Most metals' empty p shells aren't projected on, so their neighbours' counts and shares take in part of that weight.", "The d shell of Sc is wide enough to take in part of the neighbours' states, so its weight in the filled states and at the Fermi level can be too high."], "structure": {"cell": {"a": 6.47}, "sites": [["Sc", "4a", 0, 0, 0], ["Mg", "4b", 0.5, 0.5, 0.5], ["Cu", "4c", 0.25, 0.25, 0.25], ["Ga", "4d", 0.75, 0.75, 0.75]], "relaxed_in": "r²SCAN", "starting_structure": "a calculated one from the Open Quantum Materials Database"}, "values": {"filled_shells": {"Sc 3d": {"electrons_per_atom": 2.1, "centre_eV": -2.08, "lower_mark_eV": -5.0, "upper_mark_eV": -0.5}, "Cu 3d": {"electrons_per_atom": 9.8, "centre_eV": -3.25, "lower_mark_eV": -3.7, "upper_mark_eV": -2.6}, "Ga 4s": {"electrons_per_atom": 1.4, "centre_eV": -6.79, "lower_mark_eV": -8.3, "upper_mark_eV": -3.1}, "Ga 4p": {"electrons_per_atom": 3.1, "centre_eV": -2.66, "lower_mark_eV": -5.1, "upper_mark_eV": -0.8}}, "states_at_the_fermi_level_per_eV_per_atom": 0.32, "mean_states_per_eV_per_atom_in_ranges_from_the_fermi_level": {"−1.5 to 0 eV": 0.43, "−0.3 to 0 eV": 0.27, "0 to 0.3 eV": 0.46, "0 to 1.5 eV": 0.43}, "shares_at_the_fermi_level_percent": {"Sc 3d": 47, "Ga 4p": 23, "Cu 3d": 5, "Ga 4s": 1, "the rest": 23}, "states_at_the_fermi_level_per_eV_per_atom_of_its_element": {"Sc 3d": 0.61, "Cu 3d": 0.069, "Ga 4s": 0.014, "Ga 4p": 0.29}}, "ground_state": {"method": "r²SCAN", "program": "our DFT code", "energy_above_hull_meV_per_atom": 53, "magnetic_order": "none"}, "notes_on_the_results": {"notes": ["Within 1.5 eV of the Fermi level the density of states, per eV and atom and averaged over about 0.1 eV, is highest (0.98) at the upper end of that range. Within 1.5 eV of the Fermi level it is lowest (0.19) at +0.50 eV."]}, "run_times": {"this_property": ["Our DFT code, r²SCAN single point with density of states (4 atoms, 10×10×10 k-mesh, 18×18×18 k-mesh for the density of states): 20 s on 4 vCPUs (AMD EPYC)."]}}